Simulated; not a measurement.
{"formula": "BaSrCaAu2", "space_group": "C2/m", "property": "plasma frequency and Fermi velocity", "method": {"name": "r²SCAN", "program": "The DFT code and BoltzTraP2 26.3.1", "known_error": "In our tests on 28 metals, its plasma frequencies missed the measured ones by 13% in the median and were mostly too high, most of all in the magnets Fe and FeSn, at 1.7 and 2.6 times the measured."}, "notes": ["BoltzTraP2 interpolated the bands from 3328 irreducible k-points. The sums over the Fermi surface are at 300 K, without spin–orbit coupling. The plasma frequency is Drude's, unscreened. All electrons are taken to have one mean free path λ, which isn't calculated. Correlations that make electrons heavier are left out."], "values": {"plasma_frequency_eV": 2.34, "rms_fermi_velocity_1e5_m_per_s": 3.95, "resistivity_times_mean_free_path_1e-16_ohm_m2": 37.2, "lowest_plasma_frequency_eV": 2.1, "highest_plasma_frequency_eV": 2.55, "resistivity_times_mean_free_path_along_best_axis_1e-16_ohm_m2": 33.3, "resistivity_times_mean_free_path_along_worst_axis_1e-16_ohm_m2": 42.9}, "structure": {"cell": {"a": 16.214, "b": 4.794, "c": 12.012, "beta": 129.93}, "sites": [["Ba", "4i", 0.0471, 0, 0.2294], ["Sr", "4i", 0.2626, 0, 0.8701], ["Ca", "4i", 0.3728, 0, 0.4563], ["Au", "4i", 0.2585, 0, 0.5898], ["Au", "4i", 0.4026, 0, 0.2301]], "relaxed_in": "r²SCAN", "starting_structure": "a calculated one from the Alexandria database"}, "ground_state": {"method": "r²SCAN", "program": "dft", "energy_above_hull_meV_per_atom": 33, "magnetic_order": "none"}, "notes_on_the_results": {"notes": ["The plasma frequency is 2.55 eV along b, 2.35 at 12° from c and 2.10 at 12° from the normal to the bc plane, with a root mean square of 2.34. On their own k-mesh, these sums have 0.48 states per eV and atom at the Fermi level.", "The resistivity times λ is 33.3 × 10⁻¹⁶ Ω m² along b, 36.5 at 12° from c and 42.9 at 12° from the normal to the bc plane, with a harmonic mean of 37.2."]}, "run_times": {"this_property": ["r²SCAN single point with band energies, 11 runs (10 atoms, 144 k-points): from 14 s (bands at 64 k-points) to 58 s (bands at 1,110 k-points) on 16 vCPUs (AMD EPYC), summing to 7.2 min.", "BoltzTraP2, band interpolation and Boltzmann transport, 4 runs (10 atoms, 5 bands): from 3 s (64 irreducible k-points) to 7 s (1,224 irreducible k-points) on 4 vCPUs (AMD EPYC), summing to 17 s.", "BoltzTraP2, band interpolation and Boltzmann transport (10 atoms, 5 bands, 3,328 irreducible k-points): 24 s on 32 vCPUs (AMD EPYC).", "Together these used 2.2 vCPU-hours."]}}